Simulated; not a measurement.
{"formula": "GaTe", "space_group": "P-6m2", "property": "Pockels effect", "method": {"name": "r²SCAN perturbation theory for χ⁽²⁾, the Raman tensors and the Born charges, and r²SCAN+rVV10 finite displacements for the vibrations at Γ, in a clamped cell at 0 K and at low optical frequency", "program": "The DFT code, with our own scripts for combining those by Veithen, Gonze and Ghosez's formula", "known_error": "In our tests on three crystals whose gaps in r²SCAN are under 1.5 eV, CdSe's r was 0.9 times the measured one, GaAs's 1.4 times, and CuCl's had the wrong sign."}, "notes": ["r is in Voigt's notation, with x along a and z along c. Symmetry gives the entries that aren't listed, and all change sign in the inverted crystal.", "Each largest value is over all polarisations of the light and directions of the field. The field's sense, which isn't given, is the one that makes r positive, and its parts' signs follow that.", "A field E changes the refractive index n by −n³rE/2.", "The values leave out spin–orbit coupling.", "The remaining notes are on the crystal's structure and ground state.", "Without spin–orbit coupling, a narrow gap in r²SCAN+rVV10 of a compound of Sb, Te, Hg or Tl can be too wide as well as too narrow."], "values": {"largest_r_pm_per_V": 2.43, "largest_n3r_pm_per_V": 69.1, "largest_n3r_over_the_permittivity_along_the_field_pm_per_V": 5.91, "of_the_largest_r": {"light_polarised": "along a", "field": "at θ = 90° from z and φ = 90° from x", "electrons_part_pm_per_V": 2.52, "ions_part_pm_per_V": -0.08, "clamped_permittivity_along_the_field": 11.7, "vibrations_that_give_most": [{"frequency_cm-1": 182, "part_pm_per_V": -0.09, "kinetic_energy": "64% on Ga and 36% on Te"}, {"frequency_cm-1": 17, "part_pm_per_V": 0.08, "kinetic_energy": "64% on Te and 36% on Ga"}, {"frequency_cm-1": 181, "part_pm_per_V": -0.08, "kinetic_energy": "65% on Ga and 35% on Te"}]}, "r_pm_per_V": {"r22": 2.43}, "electrons_parts_pm_per_V": {"r22": 2.52}, "ions_parts_pm_per_V": {"r22": -0.08}, "refractive_indices_for_light_polarised": {"across c": 3.051, "along c": 2.654}}, "structure": {"cell": {"a": 4.071, "c": 16.916}, "sites": [["Ga", "2g", 0, 0, 0.0717], ["Ga", "2h", "1/3", "2/3", 0.4283], ["Te", "2g", 0, 0, 0.354], ["Te", "2i", "2/3", "1/3", 0.1461]], "relaxed_in": "r²SCAN+rVV10", "starting_structure": "a calculated one from the Alexandria database"}, "ground_state": {"method": "r²SCAN+rVV10", "program": "dft", "energy_above_hull_meV_per_atom": 0, "magnetic_order": "none"}, "notes_on_the_results": {"notes": ["The electrons' response keeps r²SCAN's own gap, which is about 0.7 eV on its k-mesh, though a mesh can miss the band edges. The cell is clamped, as above its acoustic resonances, so the part that a piezoelectric strain adds is left out.", "The product n³r is largest for about the same light and field as r.", "The ratio of n³r to the clamped permittivity along the field is largest for about the same light and field as r."]}, "run_times": {"this_property": ["r²SCAN DFPT Raman tensors and χ⁽²⁾ with their ground state (8 atoms, 72 k-points, 432-point k-mesh for the density and further k-points of its own for the field's response): 4.4 min on 16 vCPUs (AMD EPYC).", "r²SCAN+rVV10 finite-difference Γ-point phonons with their ground state (8 atoms, 128 k-points): 26 s on 16 vCPUs (AMD EPYC).", "r²SCAN DFPT permittivity and Born charges with their ground state (8 atoms, 128 k-points, 432-point k-mesh for the density and further k-points of its own for the field's response): 83 s on 16 vCPUs (Intel Xeon).", "Together these used 99 vCPU-minutes."]}}